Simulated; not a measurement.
{"title": "First ligand exchange, on α-cristobalite SiO₂(101) with 4.9 single silanols per nm²: HfCl₄ binds at O–H and loses Cl as HCl", "sort": "first ligand exchange", "process": "Steps of this sort occur in a precursor's half-cycle of atomic layer deposition. These molecules and this surface are one of many combinations that were calculated for comparison, and need not be a working process.", "equation": "O–H* + HfCl₄ → O–HfCl₃* + HCl", "notation": "A star marks what is bound to the surface.", "surface": "α-cristobalite SiO₂(101) with 4.9 single silanols per nm²", "molecules": ["HfCl₄, hafnium tetrachloride", "HCl, hydrogen chloride"], "series": [{"series": "on several surfaces: HfCl₄ binds at X–H and loses Cl as HCl", "what_changes": "the surface", "here": "α-cristobalite SiO₂(101) with 4.9 single silanols per nm²"}, {"series": "on α-cristobalite SiO₂(101) with 4.9 single silanols per nm²: MCl₄ binds at O–H and loses Cl as HCl", "what_changes": "the central atom M", "here": "Hf"}, {"series": "on α-cristobalite SiO₂(101) with 4.9 single silanols per nm²: HfL₄ binds at O–H and loses L as HL", "what_changes": "the ligand L", "here": "Cl"}, {"series": "on α-cristobalite SiO₂(101) with 4.9 single silanols per nm²: a precursor of Hf binds at O–H and loses Cl as HCl", "what_changes": "the rest of the precursor", "here": "HfCl₄"}, {"series": "on α-cristobalite SiO₂(101) with 4.9 single silanols per nm²: HfCl₄ loses one Cl after another, the first as it arrives from the gas", "what_changes": "the number of ligands already lost", "here": 0}], "method": {"slab": "The slab was cut from the bulk crystal, with two sheets of tetrahedra. Its lowest layers are held at the bulk's places, and their cut bonds are capped with H. Its top was annealed with the learned potential PET-MAD-S 1.6, and r²SCAN+rVV10 then chose among several forms. The cell has r²SCAN+rVV10's own lattice constants. For this record DFT relaxed all but the 40 held atoms of the slab's 112 (Si₃₂H₁₆O₆₄), in a periodic cell of 12.86 by 12.86 Å at 99° (1.63 nm²) that is 25 Å high.", "dft": "Plane-wave PAW DFT in our DFT code, with a cutoff of 540 eV (around which the plane waves fade out), the Γ point alone, Gaussian smearing of 0.01 eV and a dipole correction. Each gas is one molecule in a box, at the same cutoff. Structures were converged on r²SCAN+rVV10's own forces, to 0.03 eV/Å unless a doubt says otherwise, by our optimiser, in which a learned potential only chooses the next point. Each energy is then a single point with a search for lower electronic states, magnetic ones included. The values in HSE06-D3(BJ), rev-vdW-DF2, RPBE and ωB97M-V are such single points on r²SCAN+rVV10's structures, and not those methods' own minima or saddles. RPBE has no dispersion term, so can put a state that dispersion binds, as it does a large adsorbed molecule, far too high.", "search": "Paths were searched with the potential PET-MAD (PET-MAD-S 1.6, learned from r²SCAN without spin), with D3(BJ) added. From 16 choices of reacting atoms it relaxed 336 poses with the bonds half made, tried to climb from 45 of them to saddles, and drove the bonds from 30 other starts, and found 68 paths, repeats included. The choices were of these sorts: at an OH bonded to one Si, with that group's own hydrogen; at an OH bonded to one Si, with the proton of a neighbour, an OH bonded to one Si; at an OH bonded to one Si, with that group's own hydrogen, from a start that also touches an OH bonded to one Si. A second learned potential made 159 further searches for saddles and relaxed 200 poses of the adsorbed gas. 10 of the lowest paths were then tried in DFT. A path, or another reaction altogether, may exist.", "zero_point_terms": "They are harmonic, from the vibrations of 8 atoms at and around the reacting bonds, with all the others held. Each is for r²SCAN+rVV10's own states, and needn't suit a method whose value is between others.", "warnings": "The optimiser's points go through the program's interface for dynamics, which can warn of a trajectory's energy whenever the search jumps to an unrelated structure. A real change of electronic state at a given structure shows against its single point, and is then listed as a doubt."}, "known_errors": ["This sort of step missed our check against measurements. Against 4 measured apparent activation energies, of silanes with silica's OH and of water with Al–CH₃, with zero-point terms added, r²SCAN+rVV10 was off by 0.27 eV on average (31% of their mean size), and too low in 2. On the same structures the error was 0.26 eV (30%) in HSE06-D3(BJ), 0.28 eV (33%) in rev-vdW-DF2, 0.48 eV (56%) in RPBE. Of 5 differences over 0.3 eV between those cases, r²SCAN+rVV10 had the right sign in 3, and was off by 0.45 eV (55%) on average. One reference was measured in supercritical CO₂, and one is our slope through two measured rates. No barrier of a metal precursor, or on a nitride, was checked. As a rough test of energies, one molecule's ligand exchanges in r²SCAN+rVV10 released this share of a whole cycle's measured heat, which includes the film's condensation: 72% for Al₂O₃.", "In 97 random steps of this kind, searched with one potential, a second search with twice the tries found a path more than 0.1 eV lower, or one with no barrier, in 16, where barriers averaged 0.9 eV. Three slower ones hadn't ended, and neither search can find a mechanism that wasn't among its routes.", "On our structures, mostly of non-metals, VASP's single points repeated 133 of r²SCAN+rVV10's barriers to 0.008 eV on average (1% of their mean size), and 159 reaction energies to 0.012 eV (1%). A finer k-mesh moved such values by under 0.01 eV on average (under 1%), and by 0.17 eV at most.", "Energies are electronic ones, extrapolated to no smearing, with no zero-point, thermal or entropy terms and no spin–orbit coupling. They hold for this slab and coverage, and the slab's size wasn't varied for this case."], "reacting_bonds": {"where_the_product's_search_began": "at an OH bonded to one Si, with that group's own hydrogen", "bonds_to_form": ["H102–Cl114", "Hf113–O98"], "bonds_to_break": ["O98–H102"], "bonds_free_to_break_or_stay": ["Hf113–Cl114"]}, "outcome": "No path for this step was found, so the barrier is unknown. One search ended thus: “The search hadn't ended after 540 DFT calculations.” The product is the lowest that a separate search with the potential found, relaxed by DFT.", "values": [{"quantity": "barrier", "definition": "No path was found.", "eV": null}, {"quantity": "adsorption energy", "definition": "The energy of the adsorbed complex less that of the reactants apart. It's negative where the gas binds, before it reacts. Only places near the reacting sites were searched.", "eV": {"r²SCAN+rVV10": -1.19, "HSE06-D3(BJ)": -1.22, "rev-vdW-DF2": -0.92, "RPBE": 0.2, "ωB97M-V": -1.24}, "agreement": "The slab's 4 methods with dispersion agree on the sign, and span 0.32 eV, or 27% of r²SCAN+rVV10's value. RPBE, without dispersion, has the opposite sign to r²SCAN+rVV10.", "zero_point_term_to_add_eV": {"r²SCAN+rVV10": 0.02}}, {"quantity": "reaction energy", "definition": "The energy of the products apart less that of the reactants apart. It's negative where the step releases energy.", "eV": {"r²SCAN+rVV10": -0.65, "HSE06-D3(BJ)": -0.73, "rev-vdW-DF2": -0.51, "RPBE": 0.16, "ωB97M-V": -0.75}, "agreement": "The slab's 4 methods with dispersion agree on the sign, and span 0.24 eV, or 37% of r²SCAN+rVV10's value. RPBE, without dispersion, has the opposite sign to r²SCAN+rVV10.", "zero_point_term_to_add_eV": {"r²SCAN+rVV10": -0.12}}], "states": {"about": "All of these are r²SCAN+rVV10's, unless a key names another method. An atom's number is its place in the cell, and a bonded neighbour is any atom within about 1.3 times the sum of the covalent radii, which at a saddle can be a mere contact. Energies count from the surface before the step, with any arriving gas far away. Stiff vibrations are the harmonic ones above 1300 cm⁻¹, of the atoms around the reacting bonds alone. A slab's gap and edges are those of the whole thin slab at its k-points, surface states and underside included, so they aren't the material's own. Where a molecule has no bound empty level, its LUMO is a state of its box. The dipole is the whole cell's, and is positive where its positive end is on top.", "in_order": [{"state": "the surface before the step", "is": "a minimum", "lengths_Å": {"O98–H102": 0.97}, "stiff_vibrations_per_cm": [3729], "bonded_neighbours_Å": {"O98": "H102 0.97, Si74 1.63", "H102": "O98 0.97"}, "bader_charges_e": {"O98": -1.46, "H102": 0.62}, "gap_eV": {"r²SCAN+rVV10": 6.72, "HSE06-D3(BJ)": 7.77}, "band_edges_from_the_vacuum_eV": {"r²SCAN+rVV10": {"highest_filled": -8.31, "lowest_empty": -1.59}, "HSE06-D3(BJ)": {"highest_filled": -9.17, "lowest_empty": -1.4}}, "dipole_e_Å": -0.08}, {"state": "the arriving gas", "is": "a molecule of HfCl₄", "lengths_Å": {"Hf113–Cl114": 2.3}, "bonded_neighbours_Å": {"Hf113": "Cl115 2.30, Cl114 2.30, Cl116 2.30, Cl117 2.30", "Cl114": "Hf113 2.30"}, "bader_charges_e": {"Hf113": 2.39, "Cl114": -0.6}, "homo_lumo_gap_eV": {"r²SCAN+rVV10": 5.88, "HSE06-D3(BJ)": 6.82}}, {"state": "the adsorbed complex", "is": "a minimum off the path, the lowest that was found with the gas whole, which may lie at another site", "energy_eV": -1.19, "lengths_Å": {"Hf113–Cl114": 2.41, "Hf113–O105": 2.27, "Hf113–O98": 2.46}, "stiff_vibrations_per_cm": [3661], "bonded_neighbours_Å": {"O98": "H102 0.97, Si74 1.67, Hf113 2.46", "O105": "H109 0.98, Si81 1.69, Hf113 2.27", "Hf113": "O105 2.27, O98 2.46, Cl115 2.31, Cl116 2.36, Cl114 2.41, Cl117 2.42", "Cl114": "Hf113 2.41"}, "bader_charges_e": {"O98": -1.47, "O105": -1.46, "Hf113": 2.52, "Cl114": -0.66, "sum over the atoms from the gas": -0.01}, "gap_eV": {"r²SCAN+rVV10": 5.06, "HSE06-D3(BJ)": 6.03}, "dipole_e_Å": -0.73, "other_bonds_since_the_reactants": "O105–Hf113 formed"}, {"state": "the surface after the step", "is": "a minimum", "lengths_Å": {"Hf113–O98": 1.92}, "bonded_neighbours_Å": {"O98": "Si74 1.62, Hf113 1.92", "Hf113": "O98 1.92, O105 2.35, Cl115 2.33, Cl116 2.36, Cl117 2.38"}, "bader_charges_e": {"O98": -1.48, "Hf113": 2.55}, "gap_eV": {"r²SCAN+rVV10": 5.37, "HSE06-D3(BJ)": 6.35}, "band_edges_from_the_vacuum_eV": {"r²SCAN+rVV10": {"highest_filled": -8.23, "lowest_empty": -2.86}, "HSE06-D3(BJ)": {"highest_filled": -8.85, "lowest_empty": -2.51}}, "dipole_e_Å": -0.47, "other_bonds_since_the_reactants": "O105–Hf113 formed"}, {"state": "the leaving gas", "is": "a molecule of HCl", "lengths_Å": {"H102–Cl114": 1.28}, "stiff_vibrations_per_cm": [2971], "bonded_neighbours_Å": {"H102": "Cl114 1.28", "Cl114": "H102 1.28"}, "bader_charges_e": {"H102": 0.29, "Cl114": -0.29}, "homo_lumo_gap_eV": {"r²SCAN+rVV10": 7.77, "HSE06-D3(BJ)": 8.29}}]}, "structures": {"about": "Positions in Å of the reacting groups and the atoms that hold them, with the vacuum along +z. The slab is periodic in its plane, so two bonded atoms may be printed a cell apart. The minima and saddles are r²SCAN+rVV10's.", "the surface before the step": "Si74 1.21 10.66 12.38; O98 1.45 11.35 13.84; H102 2.35 11.30 14.18; O105 4.64 11.54 14.15", "the surface after the step": "Si74 1.25 10.60 12.37; O98 1.65 11.21 13.82; O105 4.67 11.38 14.10; Hf113 2.71 11.56 15.38; Cl115 0.97 11.87 16.90; Cl116 3.60 9.60 16.33; Cl117 3.59 13.76 15.63"}, "run_times": ["search for the step's paths with the learned potential PET-MAD and D3(BJ), 2 runs (117 atoms): 1,728 to 4,346 s each on 16 vCPUs (Intel Xeon).", "first guesses at the step's saddles with the learned potential PET-MAD and D3(BJ), 2 runs (117 atoms): 250 to 359 s each on 16 vCPUs (AMD EPYC).", "searches for saddles and their ends with a learned potential, and not DFT, 6 runs (117 atoms): 10 to 308 s each on one shared H100.", "turning groups about their bonds, with no energies, 2 runs: 2 to 3 s each on 4 vCPUs (AMD EPYC, Intel Xeon).", "relaxations with a learned potential, and not DFT, 3 runs (115 to 117 atoms): 33 to 51 s each on one shared H100.", "checks of the proposed structures with the learned potential PET-MAD and D3(BJ), 3 runs (117 atoms): 31 to 590 s each on 8 vCPUs (Intel Xeon).", "r²SCAN+rVV10 relaxation in our DFT code, with the learned potential PET-MAD choosing the steps, 13 runs (112 to 117 atoms): 32 to 88 s each on 16 vCPUs (AMD EPYC).", "r²SCAN+rVV10 single point in our DFT code, with a search for lower electronic states, 13 runs (112 to 117 atoms): 43 to 118 s each on 16 vCPUs (AMD EPYC, Intel Xeon).", "r²SCAN+rVV10 relaxation of a molecule in our DFT code, with the learned potential PET-MAD choosing the steps, 2 runs (2 to 5 atoms): 17 to 19 s each on 8 vCPUs (AMD EPYC).", "r²SCAN+rVV10 single point of a molecule in our DFT code, with a search for lower electronic states, 2 runs (2 to 5 atoms): 20 to 31 s each on 8 vCPUs (AMD EPYC).", "r²SCAN+rVV10 search for saddles and their ends in our DFT code, with the learned potential PET-MAD choosing the steps, 2 runs (117 atoms): 8,759 to 9,864 s each on 16 vCPUs (AMD EPYC).", "search for the lowest product with the learned potential PET-MAD and D3(BJ) (117 atoms): 749 s on 16 vCPUs (AMD EPYC).", "rev-vdW-DF2 single point of a molecule in our DFT code, with a search for lower electronic states, 2 runs (2 to 5 atoms): 17 to 22 s each on 8 vCPUs (AMD EPYC).", "RPBE single point of a molecule in our DFT code, with a search for lower electronic states, 2 runs (2 to 5 atoms): 8 to 9 s each on 8 vCPUs (AMD EPYC).", "HSE06-D3(BJ) single point of a molecule in our DFT code, with a search for lower electronic states, 2 runs (2 to 5 atoms): 15 to 24 s each on 8 vCPUs (AMD EPYC).", "ωB97M-V single point of a molecule in our DFT code, with a search for lower electronic states, 2 runs (2 to 5 atoms): 38 to 49 s each on 8 vCPUs (AMD EPYC).", "rev-vdW-DF2 single point in our DFT code, with a search for lower electronic states, 4 runs (112 to 117 atoms): 30 to 62 s each on 16 vCPUs (AMD EPYC).", "RPBE single point in our DFT code, with a search for lower electronic states, 4 runs (112 to 117 atoms): 18 to 42 s each on 16 vCPUs (AMD EPYC).", "HSE06-D3(BJ) single point in our DFT code, with a search for lower electronic states, 4 runs (112 to 117 atoms): 13 to 18 s each on one H200.", "ωB97M-V single point in our DFT code, with a search for lower electronic states, 4 runs (112 to 117 atoms): 26 to 34 s each on one H200.", "r²SCAN+rVV10 force constants by finite differences in our DFT code, 4 runs (112 to 117 atoms): 118 to 460 s each on 16 vCPUs (AMD EPYC).", "r²SCAN+rVV10 force constants by finite differences in our DFT code, 2 runs (2 to 5 atoms): 32 to 82 s each on 8 vCPUs (AMD EPYC)."]}